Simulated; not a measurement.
{"formula": "AgI2", "space_group": "P-1", "property": "electric field gradients and quadrupole couplings", "method": {"name": "r²SCAN+rVV10", "program": "dft", "known_error": "In our tests on 74 crystals, 83 quadrupole couplings of various elements lay typically 10% from the measured ones, and within 25% four times in five, though small ones can be far off."}, "notes": ["The gradients are for atoms at rest. Vzz is the tensor's principal value of largest size. A coupling is the size of eQVzz/h, for the isotope's tabulated quadrupole moment Q (Stone, IAEA, INDC(NDS)-0833, 2021). A site's number counts its element's sites in the structure's order.", "Spin–orbit coupling is left out, which can move the gradients at and beside I. In our tests it moved some heavy elements' by next to nothing, and Bi's in Bi₂Se₃ by over half."], "caution": "The crystal's structure or ground state is in some doubt; see the notes after the results.", "structure": {"cell": {"a": 4.574, "b": 5.346, "c": 9.126, "alpha": 100.61, "beta": 101.2, "gamma": 98.26}, "sites": [["Ag", "2i", 0.212, -0.0012, 0.1376], ["I", "2i", 0.2233, 0.6728, 0.8509], ["I", "2i", 0.2899, 0.7871, 0.3999]], "relaxed_in": "r²SCAN+rVV10", "starting_structure": "a calculated one from the Alexandria database"}, "values": {"sites": {"Ag": {"Vzz_1e21_V_per_m2": 3.72, "asymmetry": 0.41}, "I1": {"Vzz_1e21_V_per_m2": -30.8, "asymmetry": 0.5, "Vzz_axis": "at 65° to its shortest bond (to Ag)", "isotope": "127I", "quadrupole_coupling_size_MHz": 512, "highest_NQR_line_MHz": 147}, "I2": {"Vzz_1e21_V_per_m2": 108, "asymmetry": 0.36, "Vzz_axis": "towards a neighbouring I", "isotope": "127I", "quadrupole_coupling_size_MHz": 1798, "highest_NQR_line_MHz": 526}}}, "ground_state": {"method": "r²SCAN+rVV10", "program": "dft", "energy_above_hull_meV_per_atom": 10, "magnetic_order": "none"}, "notes_on_the_results": {"notes": ["By Löwdin's projections, I1's p orbital along the axis of Vzz holds 1.92 electrons, and the two across it 1.74 each on average; I2's p orbital along the axis of Vzz holds 1.21 electrons, and the two across it 1.92 each on average. These counts move charge from anions to cations, so they compare only between sites with like neighbours, and to about 0.03 electron. In our tests such counts followed large changes of a gradient, but not always those of about 10%.", "The remaining notes are on the crystal's structure and ground state.", "At its size, the gap in r²SCAN+rVV10 is typically 20 to 40% too narrow, by our tests, and can be under half the real one."]}, "run_times": {"this_property": ["r²SCAN+rVV10 single point with electric field gradients (6 atoms, 196 k-points): 12 s on 16 vCPUs (Intel Xeon).", "r²SCAN+rVV10 single point (6 atoms, 196 k-points): 12 s on 16 vCPUs (AMD EPYC).", "Together these used 6.4 vCPU-minutes."]}}